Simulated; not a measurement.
{"formula": "Sc6AlSi2", "space_group": "Immm", "property": "magnetic moments under pressure", "method": {"name": "r²SCAN, from cells of slightly less and more volume with the shape and atoms relaxed, at 0 K", "program": "dft", "known_error": "In our tests of r²SCAN on three strongly magnetic metals, the net moment's fall with pressure was within 12% of the measured one in two of them, but three times too small in YFe₂, and in 29 crystals whose d ln m/d ln V was 1 or more, another meta-GGA found no magnetic order in half, and typically differed by a factor of two in the rest."}, "caution": "The crystal's structure or ground state is in some doubt; see the notes after the results.", "structure": {"cell": {"a": 8.693, "b": 8.892, "c": 9.661}, "sites": [["Sc", "8l", 0, 0.295, 0.3222], ["Sc", "8m", 0.1975, 0, 0.2478], ["Sc", "8n", 0.1831, 0.276, 0], ["Al", "2a", 0, 0, 0], ["Al", "2c", 0.5, 0.5, 0], ["Si", "4e", 0.3474, 0, 0], ["Si", "4j", 0.5, 0, 0.378]], "relaxed_in": "r²SCAN", "starting_structure": "a calculated one from the Alexandria database"}, "values": {"log_moment_slope_with_log_volume": 1.05, "hydrostatic_bulk_modulus_GPa": 80.9}, "ground_state": {"method": "r²SCAN", "program": "dft", "energy_above_hull_meV_per_atom": 29, "magnetic_order": "antiferromagnetic", "kind_of_order_is_decided_in_this_method": false}, "notes_on_the_results": {"notes": ["With 2% less and more volume (steps of 0.02 in ln V), and the shape and atoms relaxed, in the same magnetic order, the pressure changes by +1.68 and −1.55 GPa, which is a bulk modulus of 80.9 GPa. Each 1% of volume changes a by 0.35%, b by 0.31% and c by 0.34%.", "The integral of the spin density's size, which is 0.20 μB per atom, changes by −2.16% when squeezed and by +2.04% when stretched, so d ln m/d ln V is 1.05.", "The remaining notes are on the crystal's structure and ground state.", "The magnetic order is undecided, since the lowest states are too close to rank with confidence. Only some starts reach its moments, and DFT often gives such a metal moments that the real one lacks, so this one's may not be real."]}, "run_times": {"this_property": ["r²SCAN relaxation in a fixed cell, 6 runs (36 atoms, 128 k-points, spin-polarised): from 2.3 min (4 steps) to 7.5 min (5 steps) on 16 vCPUs, summing to 24 min."]}}